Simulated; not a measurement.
{"formula": "Y3Co4Ge4", "space_group": "I-43m", "property": "Bader charges", "method": {"name": "r²SCAN, with Bader's analysis of the density", "program": "our DFT code", "known_error": "In our tests on over 100 crystals, our DFT code's and VASP's mean charges of an element differed by 0.01 e in the median, and by about 0.3 e at most, in perchlorates, where our DFT code's match a calculation with all the electrons."}, "notes": ["A Bader charge is not an oxidation state: in a salt it's usually smaller, and in an alloy it also counts how the atoms share the space.", "Our own script averages the atoms' charges, and gives any maximum of the density on a bond between two like atoms of a non-metal or metalloid to those atoms.", "Electrons between the atoms, as in an electride, count as an atom's unless the density has a maximum there.", "The remaining notes are on the crystal's structure and ground state.", "r²SCAN puts the magnetic metals Cr, Fe and Co too low in energy beside many of their compounds, so one that has been made can seem unstable, most of all where that element is among its competing phases.", "r²SCAN can give a metal moments that are too large, or that the real one lacks, and can choose the wrong order."], "values": {"mean_charges_e": {"Y": 1.63, "Co": -0.4, "Ge": -0.82}, "mean_basin_volumes_Å3": {"Y": 16.1, "Co": 13.9, "Ge": 21.3}}, "structure": {"cell": {"a": 7.231}, "sites": [["Y", "6b", 0, 0.5, 0.5], ["Co", "8c", 0.1292, 0.1292, 0.1292], ["Ge", "8c", 0.3098, 0.3098, 0.3098]], "relaxed_in": "r²SCAN", "starting_structure": "a calculated one from the Alexandria database"}, "ground_state": {"method": "r²SCAN", "program": "our DFT code", "energy_above_hull_meV_per_atom": 52, "magnetic_order": "antiferromagnetic"}, "run_times": {"this_property": ["Our DFT code, r²SCAN single point with Bader charges (22 atoms, 256 k-points, spin-polarised): 75 s on 16 vCPUs (Intel Xeon)."]}}